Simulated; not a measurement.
{"host": "amorphous Ru₄₆W₂₈N₂₆", "what": "The cells of an amorphous conductor, as hosts for diffusing guests.", "lab_check": "Only four hosts' densities were compared with measured ones, and with no pass mark. The main method's was 3% under that of Ta–Si–N (from Pokela et al.'s atomic density, 1991), 7% over that of Ni–P (Ogi et al., 2002), 0.2% under that of CuZr (as quoted in arXiv:2508.11989), and 3% under that of Pd₄Si (as quoted by Rodríguez et al., 2022).", "method": "Plane-wave PAW r²SCAN, with a Gaussian smearing of 0.1 eV. The lattices and values are on a shifted 2×2×2 mesh, and the atoms were last relaxed at the one k-point (¼, ¼, ¼). PBEsol's and RPBE's densities only scale those cells to the same pressure. The states at the Fermi level are a mean over 0.5 eV, of both spins. Neighbours lie within 0.45 Å of the sum of the two covalent radii.", "cells": "3 periodic cells with no surface, chosen from four or five for a low energy and no strong Bragg peak, though so small a cell can be partly ordered or demixed. Learned potentials quenched them from the melt (NEP89, under 1 GPa, at about 9 and 30 K/ps; PET-MAD-S 1.6 at about 200 K/ps), with springs to keep hot anions from pairing. The learned PET-MAD-S 1.6 annealed each briefly and kept whichever of 400 or more local disturbances, swaps of unlike atoms among them, lowered it, and r²SCAN relaxed it to about zero stress. Such a glass can still settle further, and a deposited film can be more porous, less pure or crystalline.", "atoms_in_a_cell": {"N": 28, "Ru": 50, "W": 30}, "in_r²SCAN_without_spin": {"density_g_cm3": 13.04, "one_cell's_rough_bulk_modulus_GPa": 260, "states_at_the_Fermi_level_per_eV_and_atom": 0.58, "mean_Bader_charges_e": {"N": -1.32, "Ru": -0.07, "W": 1.34}}, "density_g_cm3": {"r²SCAN": 13.04, "PBEsol": 13.21, "RPBE": 12.65}, "neighbours_in_r²SCAN": {"Ru around N": {"count": 1.92, "mean_Å": 2.09}, "W around N": {"count": 2.8, "mean_Å": 2.08}, "N around Ru": {"count": 1.07, "mean_Å": 2.09}, "Ru around Ru": {"count": 6.6, "mean_Å": 2.76}, "W around Ru": {"count": 4.31, "mean_Å": 2.86}, "N around W": {"count": 2.61, "mean_Å": 2.08}, "Ru around W": {"count": 7.18, "mean_Å": 2.86}, "W around W": {"count": 4.0, "mean_Å": 3.09}}, "cells_in_r²SCAN_Å": [{"lattice": [[11.289, -0.036, 0.058], [-0.035, 11.424, 0.005], [0.053, 0.007, 11.03]], "atoms": "N 9.96 11.36 7.69; N 10.13 7.58 4.46; N 11.24 11.22 4.24; N 9.19 9.88 3.27; N 10.87 2.93 2.31; N 6.77 8.77 3.23; N 3.84 4.13 4.74; N 3.75 1.67 10.34; N 5.57 0.90 0.88; N 0.91 1.58 6.25; N 4.36 3.22 1.81; N 9.16 1.57 4.66; N 7.00 2.84 3.72; N 9.26 4.22 4.32; N 2.15 6.55 4.94; N 11.09 9.02 6.77; N 4.36 6.96 6.76; N 5.11 6.28 3.36; N 7.01 0.05 3.59; N 4.37 8.59 4.59; N 0.76 9.04 3.09; N 3.06 3.12 7.30; N 1.77 2.06 3.42; N 1.47 0.24 9.24; N 7.64 0.78 10.29; N 2.59 10.35 4.86; N 2.27 8.75 7.63; N 0.84 4.45 6.20; Ru 4.79 3.01 6.23; Ru 6.30 0.93 6.81; Ru 8.47 0.32 2.30; Ru 5.38 5.01 1.63; Ru 4.24 4.19 8.49; Ru 1.85 0.69 1.86; Ru 9.00 4.84 10.30; Ru 9.16 6.88 0.91; Ru 1.41 3.27 1.85; Ru 3.91 0.10 6.05; Ru 7.94 4.56 1.49; Ru 10.74 1.41 0.97; Ru 10.68 8.76 10.83; Ru 1.18 5.79 3.34; Ru 3.77 1.53 8.26; Ru 5.30 9.42 2.00; Ru 5.88 5.45 7.10; Ru 11.09 3.48 9.94; Ru 10.83 0.91 9.32; Ru 6.82 9.84 6.97; Ru 10.20 4.23 6.07; Ru 0.15 5.49 7.97; Ru 2.03 4.68 9.62; Ru 0.11 6.27 10.35; Ru 8.26 11.11 5.09; Ru 7.59 7.42 7.16; Ru 0.49 8.17 8.38; Ru 5.69 1.34 4.34; Ru 6.74 3.12 8.00; Ru 6.25 7.30 0.57; Ru 1.10 10.63 10.89; Ru 5.20 10.69 8.72; Ru 7.40 8.94 9.52; Ru 7.17 6.72 2.90; Ru 3.83 3.67 11.01; Ru 9.20 10.84 10.98; Ru 6.83 6.28 9.40; Ru 9.34 7.22 9.15; Ru 3.71 11.29 3.41; Ru 5.27 8.06 8.33; Ru 2.50 9.44 1.76; Ru 4.36 8.97 10.68; Ru 10.70 4.76 1.45; Ru 6.52 4.05 10.53; Ru 10.09 7.17 6.47; Ru 4.11 6.25 10.27; Ru 7.91 5.49 5.33; Ru 1.95 8.04 10.64; Ru 9.37 2.72 8.17; Ru 2.11 5.60 0.92; W 0.50 7.57 1.77; W 6.26 2.48 1.89; W 3.82 7.21 1.82; W 5.74 1.70 9.99; W 0.99 3.03 7.64; W 2.60 5.06 6.12; W 2.74 10.18 8.87; W 5.77 4.50 4.20; W 5.81 10.14 4.53; W 3.82 11.34 0.60; W 10.74 9.41 4.91; W 3.63 2.62 3.44; W 2.37 8.32 4.21; W 8.23 8.43 4.72; W 8.16 9.00 1.72; W 8.44 5.02 7.76; W 1.76 1.87 10.42; W 9.71 5.97 3.46; W 8.63 2.34 10.99; W 7.88 2.87 5.56; W 10.84 10.53 2.17; W 9.05 2.75 2.84; W 6.62 10.59 0.23; W 1.58 0.63 4.74; W 9.33 9.47 7.64; W 10.27 1.28 6.25; W 8.12 0.46 8.43; W 2.87 6.81 8.15; W 5.67 7.16 5.17; W 3.86 9.06 6.47"}, {"lattice": [[11.014, -0.004, -0.171], [-0.006, 10.997, -0.078], [-0.169, -0.082, 11.312]], "atoms": "N 1.94 4.55 5.31; N 8.71 3.47 2.55; N 8.60 0.51 8.67; N 7.95 7.47 7.15; N 2.75 4.07 8.59; N -0.09 0.50 7.49; N 9.94 0.08 4.49; N 5.19 2.68 5.87; N 1.93 7.97 3.91; N 0.35 5.22 7.36; N 1.57 2.40 6.66; N 10.78 2.18 9.21; N 4.65 2.19 11.16; N 3.80 0.75 8.99; N 6.08 2.92 8.64; N 6.10 10.44 3.84; N 0.50 5.88 2.60; N 8.78 5.68 5.62; N 8.99 6.57 1.39; N 5.80 5.43 1.14; N 10.66 5.32 10.98; N 7.05 10.83 10.75; N 2.56 7.30 1.24; N 5.98 1.64 2.60; N 5.86 8.07 0.97; N 0.50 0.94 1.18; N 7.95 9.58 5.64; N 9.56 9.31 8.06; Ru 3.42 8.24 5.23; Ru 4.09 8.17 9.75; Ru 9.32 4.75 7.34; Ru 9.90 3.67 10.11; Ru 8.34 6.85 9.07; Ru 7.10 3.10 6.84; Ru 3.63 8.30 2.67; Ru 6.67 8.22 10.62; Ru 1.88 7.78 8.25; Ru 9.35 8.19 2.55; Ru 8.09 1.53 2.35; Ru 7.38 6.35 3.04; Ru 5.44 10.50 9.48; Ru 5.33 4.09 10.93; Ru 3.50 0.16 5.53; Ru 2.99 5.74 9.64; Ru 3.31 4.09 0.92; Ru 4.31 2.87 3.01; Ru 0.91 2.86 1.35; Ru 0.23 6.02 9.34; Ru 1.59 9.59 6.40; Ru 2.00 10.31 1.15; Ru 5.86 6.11 9.28; Ru 7.57 5.73 0.17; Ru 1.53 7.95 10.83; Ru -0.00 8.21 4.88; Ru 7.29 0.22 7.01; Ru 3.68 5.51 5.46; Ru 1.75 9.99 3.84; Ru 5.89 4.22 4.72; Ru 6.33 8.33 7.96; Ru 10.52 2.82 3.34; Ru 2.00 4.22 3.30; Ru 10.16 7.59 7.31; Ru 8.83 1.66 5.17; Ru 3.93 9.60 7.49; Ru 4.57 5.52 2.93; Ru 0.96 1.08 10.55; Ru 7.94 3.06 0.18; Ru 5.71 7.03 4.84; Ru 3.25 2.57 9.78; Ru 10.68 9.64 -0.05; Ru 3.31 1.48 0.90; Ru 9.70 1.10 0.28; Ru 10.23 5.79 3.96; Ru 4.70 9.71 0.66; Ru 8.29 10.08 1.10; Ru 6.31 8.73 2.73; Ru 4.57 4.13 7.95; Ru 2.04 1.59 3.35; W 0.84 8.14 2.23; W 9.48 2.00 7.68; W 6.66 3.97 2.23; W 4.19 6.93 7.39; W 0.13 3.68 5.83; W 8.58 9.83 9.71; W 2.00 0.79 7.86; W 6.85 5.84 6.78; W 5.71 9.56 5.64; W 3.21 2.89 5.42; W 2.88 10.34 10.11; W 4.99 1.26 7.44; W 1.46 5.63 0.94; W 0.39 9.85 8.83; W 7.20 1.48 9.55; W 1.30 6.44 6.07; W 0.59 0.91 5.45; W 7.60 4.22 9.19; W 8.15 10.32 3.73; W 0.90 3.53 8.42; W 9.71 7.22 11.10; W 9.84 4.73 1.44; W 4.38 6.74 0.53; W 4.27 0.02 3.00; W 10.59 10.90 2.43; W 9.90 9.98 6.22; W 8.39 4.07 4.57; W 6.10 1.42 4.64; W 8.39 7.62 5.10; W 6.00 0.98 0.70"}, {"lattice": [[11.307, -0.021, -0.081], [-0.02, 11.303, 0.05], [-0.081, 0.047, 10.933]], "atoms": "N 5.48 10.04 8.14; N 8.79 9.46 9.33; N 1.33 1.94 9.82; N 7.65 0.78 6.46; N 0.04 9.87 3.00; N 3.93 11.11 5.45; N 5.43 4.64 1.61; N 9.89 7.94 2.05; N 3.26 10.69 9.70; N 4.68 4.39 5.14; N 9.08 9.72 6.80; N 9.46 1.10 0.98; N 6.44 3.16 9.66; N 4.23 10.77 1.52; N 7.32 0.39 9.63; N 10.95 6.96 8.34; N 8.22 9.92 1.19; N 1.48 0.17 6.53; N 4.80 1.35 7.73; N 7.55 3.05 1.28; N 4.01 2.66 10.79; N 9.22 1.39 4.07; N 8.59 9.88 3.98; N 2.46 4.66 9.60; N 10.63 11.29 8.66; N 10.16 3.70 2.56; N 2.81 5.64 6.90; N 6.07 9.44 5.48; Ru 4.30 9.04 9.46; Ru 10.82 9.66 9.87; Ru 9.15 6.12 1.46; Ru 9.92 5.16 8.25; Ru 0.15 3.57 6.71; Ru 10.69 6.14 5.87; Ru 1.73 8.25 9.83; Ru 7.89 6.46 6.83; Ru 2.44 2.32 3.05; Ru 6.73 4.61 5.02; Ru 0.17 4.59 1.32; Ru 4.39 6.30 4.25; Ru 0.79 1.62 5.07; Ru 6.61 5.98 2.63; Ru 3.21 7.62 7.67; Ru 8.72 6.17 4.20; Ru 2.27 5.04 3.02; Ru 2.32 3.68 5.23; Ru 2.61 7.80 3.19; Ru 9.44 4.20 10.59; Ru 4.21 6.27 1.57; Ru 0.02 6.81 3.26; Ru 5.92 8.29 7.34; Ru 6.23 7.65 0.33; Ru 4.18 8.63 5.32; Ru 6.50 1.64 2.30; Ru 2.24 10.28 8.09; Ru 9.38 2.70 8.30; Ru 9.76 1.58 6.03; Ru 10.91 1.90 2.71; Ru 2.67 3.65 7.74; Ru 1.70 10.80 10.82; Ru 6.49 10.60 3.86; Ru 1.66 6.66 1.10; Ru 6.82 1.70 8.12; Ru 10.86 6.76 10.33; Ru 0.88 9.02 4.60; Ru 5.12 3.11 6.68; Ru 4.82 1.37 4.33; Ru 8.18 6.28 9.81; Ru 6.13 10.22 1.17; Ru 10.37 1.18 10.20; Ru 5.14 8.37 2.81; Ru 9.02 4.12 6.02; Ru 1.49 11.01 2.52; Ru 6.57 7.57 4.98; Ru 3.17 1.32 9.19; Ru 1.25 1.78 0.87; Ru 0.69 8.24 7.16; Ru 10.39 11.02 4.17; W 3.48 6.40 10.15; W 6.84 4.62 0.20; W 7.99 2.01 10.65; W 8.54 0.10 2.32; W 4.12 1.42 1.41; W 1.28 5.86 8.28; W -0.02 4.33 4.21; W 2.74 3.99 0.73; W 4.63 3.94 9.36; W 8.25 3.88 2.93; W 3.51 9.01 0.90; W 4.84 5.78 6.69; W 0.71 1.48 8.00; W 11.05 10.48 6.74; W 1.83 6.56 5.38; W 0.51 3.77 9.76; W 4.65 3.76 3.22; W 5.83 6.56 9.06; W 9.56 8.58 5.23; W 7.30 2.03 4.79; W 3.11 1.24 6.51; W 8.98 8.37 0.18; W 8.65 11.26 8.07; W 3.65 10.45 3.53; W 5.78 11.24 6.49; W 7.19 4.27 7.99; W 0.35 8.81 1.35; W 9.38 8.07 7.97; W 7.96 8.40 2.68; W 6.79 9.81 9.55"}], "run_times": ["r²SCAN relaxations of a host's cell, and its pressures in PBEsol and RPBE, in the DFT code, 4 runs (108 atoms): 608 to 826 s each on 16 vCPUs (AMD EPYC).", "a search for open vacancies on the learned potential PET-MAD-S 1.6, 3 runs (108 atoms): 1,924 to 2,882 s each on 8 vCPUs (AMD EPYC).", "a search for paths on the learned potential PET-MAD-S 1.6, 3 runs (107 atoms): 1,314 to 1,895 s each on 4 vCPUs (Intel Xeon).", "r²SCAN relaxations and elastic bands in the DFT code, for a hop into a vacancy, 11 runs (107 atoms): 35 to 98 s each on one H200.", "r²SCAN relaxations and elastic bands in the DFT code, for a hop into a vacancy (107 atoms): 40 s on one H100.", "searches for lower electronic states, and single points in r²SCAN, PBEsol and RPBE, in the DFT code, 2 runs (108 atoms): 39 to 40 s each on one H200.", "searches for lower electronic states, and single points in r²SCAN, PBEsol and RPBE, in the DFT code (108 atoms): 50 s on one H100.", "r²SCAN relaxations at two volumes in the DFT code (108 atoms): 17 s on one H200."]}